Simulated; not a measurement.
{"title": "Selective deposition: the packing of a layer of SiMe₂(NMe₂)₂ [bis(dimethylamino)dimethylsilane] on amorphous MoO₃ with 4.1 OH per nm² (a model of molybdenum's native oxide)", "series": [{"series": "Selective deposition: a layer of SiMe₂(NMe₂)₂ [bis(dimethylamino)dimethylsilane] on each surface", "what_changes": "the surface"}, {"series": "Selective deposition: a layer of each inhibitor on amorphous MoO₃ with 4.1 OH per nm² (a model of molybdenum's native oxide)", "what_changes": "the inhibitor"}], "layer": "a layer of SiC₄H₁₂N from SiMe₂(NMe₂)₂, held by Si–O bonds, in place of some of the face's H", "equation": "SiMe₂(NMe₂)₂ + H* → SiC₄H₁₂N* + C₂H₇N", "notation": "A star marks what is bound to the surface.", "method": {"slab": "The slab is a free film of fixed area, which a learned potential quenched from the melt, gave three split water molecules on top, and annealed. r²SCAN+rVV10 then relaxed it, and found no lower form in three anneals of 2 ps from 600 K. Its lower part is held, and its back is bare. For this record DFT relaxed all but the 43 held atoms of the slab's 105 (Mo₂₄H₆O₇₅), in a periodic cell of 13.00 by 13.00 Å at 120° (1.46 nm²) that is 30 Å high.", "dft": "Plane-wave PAW DFT, with a cutoff of 540 eV (around which the plane waves fade out), the Γ point alone, Gaussian smearing of 0.01 eV and a dipole correction. Each gas is one molecule in a box, at the same cutoff. Structures were converged on r²SCAN+rVV10's own forces, nearly always to 0.04 eV/Å, and to 0.1 unless a doubt says otherwise, by our optimiser, in which a learned potential only chooses the next point. Each energy is then a single point with a search for lower electronic states, magnetic ones included. The values in HSE06-D3(BJ), optB88-vdW and rev-vdW-DF2 are such single points on r²SCAN+rVV10's structures, and not those methods' own minima or saddles.", "form": "Its form is the product of a first reaction on the clean face: exchange of its NMe₂ with the face's O–H. Our rule on r²SCAN+rVV10's rates picked it as the likeliest to last, of the forms that were calculated.", "search": "Molecules were added one at a time, from 333 starts in all, which the potential PET-MAD (PET-MAD-S 1.6, learned from r²SCAN without spin), with D3(BJ) added, relaxed and ranked. In that search each took the lowest site that was left, and the earlier ones kept theirs, though DFT may have preferred other sites at each coverage. The best were also annealed from 450 K with a second learned potential. At each listed coverage DFT took a few steps from the best few of each search, and relaxed the lowest. A lower packing may exist.", "lower_forms": "In r²SCAN+rVV10, the search for a precursor's reactions on this layer found the layer with a hole 0.37 eV lower. DFT relaxed each such form, in which molecules or protons have moved. The energies below are the lowest forms', but the structures, their other properties and the run times are the first search's."}, "known_errors": ["This method's transition states missed our check against measurements: r²SCAN+rVV10 put 18 of 19, mostly of small molecules on silicon and metals, lower against the gas than experiments do, and was off by 0.38 eV on average (76% of their mean size, or 3.7 decades in a rate at 250 °C), and rev-vdW-DF2 by 0.30 eV (59%). A second check judged r²SCAN+rVV10's mean errors by pass marks that we fixed beforehand. Its measurements are mostly of small molecules, and its desorptions mostly of weakly bound ones, near 200 K. The 55 free-energy barriers to desorption from metals were 22% off, mostly too high, which passes, but is no better than guessing one value for all (rev-vdW-DF2 was 30% off, mostly too low, and misses). Without Au and Ag r²SCAN+rVV10's error is 32%, which would miss. The 31 on bare oxides and graphite were 18% off, which passes (rev-vdW-DF2 was 29% off, and misses). The 20 prefactors of desorption were 1.5 decades off, mostly too high, which only just passes, but is no better than guessing one value for all. The 16 free-energy barriers to a first reaction on metals were 26% off, mostly too low, which misses (rev-vdW-DF2 was 26% off, mostly too low, and misses). The 14 free-energy barriers to a layer's decomposition on metals were 51% off, mostly too high, which misses, and is no better than guessing one value for all (rev-vdW-DF2 was 50% off, and misses). The worst was four times too high, in a perfect layer that left its fragments no free site, and 3 more layers gave no value. The 10 chances that a precursor reacts at a collision were 4.2 decades off, too high in 8, which misses, and is no better than guessing one value for all (rev-vdW-DF2 was 4.0 decades off, too high in 8, and misses). About half of those references are our estimates from the dose that saturates a face, whereas the calculation is for its best site. The 12 chances that H₂ or CH₄ reacts at a collision with a metal were 1.6 decades off, too high in 12, which passes (rev-vdW-DF2 was 1.0 decades off, too high in 10, and passes). The 43 full layers' densities were 27% off, which misses. On metals the outcome was right for 42 of 43 molecules that react on heating, and 18 of 27 that leave whole, which misses. Another 5 of its slowest cases hadn't ended. No rate was checked for a precursor of Mo, Ru or Hf, on a native oxide, or for any precursor on a layer.", "Of 30 random early layers that were searched again, twice as hard and from another seed, 28 (nine on conductors) were compared in r²SCAN+rVV10, as the other two had since been given another form. The full layer's count changed in 10 (36%), by one molecule in seven and by two in three, so its density is rough. At the same coverage the mean energy of adding moved by 0.05 eV on average (4% of its mean size), either way. The first molecule's moved by over 0.1 eV in five, and by 0.69 eV (32%) at most.", "This is one patch of 1.5 nm² of one glass, whose sites differ from each other and from other patches'. It has a hollow about 5 Å deep. All of its Mo is Mo(VI), where a real native oxide has lower oxides and the metal beneath it, which can take or give electrons.", "Every molecule takes one form, that of the first on the clean face, and counts only if it lies about as close to the face as that. Later reactions, such as further bonds to the face or cross-links, are left out, as are the barriers to adding each molecule. The cell holds a whole number of molecules, so the density comes in steps of 0.68 per nm². A real layer has disorder and gaps that so small a cell can't show.", "Energies are electronic ones, extrapolated to no smearing, with no zero-point, thermal or entropy terms and no spin–orbit coupling. They hold for this slab and coverage, and the slab's size wasn't varied for this case.", "These are calculated steps on ideal slabs, and no forecast of whether or where a film grows, even where the methods agree. A rule that we built on such steps called 22 of 50 published cases of selective deposition rightly (44%), where always saying “no selectivity” gets 25."], "doubts": ["Some of these results are doubtful; see the notes after them."], "coverages": {"about": "An energy of adding is the equation's, for each molecule that was added since the row before, and is negative where that is favourable. Heights are those of each molecule's top atom above the clean face's four highest heavy atoms. The hidden share and the widest opening (a circle's diameter) are of the molecules' van der Waals spheres, seen from straight above. The spacing is the mean distance to the nearest molecule's foot. Charges are Bader's, for each molecule's largest fragment. All but the energies are r²SCAN+rVV10's.", "in_order": [{"molecules": 0, "per_nm2": 0.0, "protons_on_the_face": {"O–H": 6}, "dipole_e_Å": 0.27, "levels_from_the_vacuum_eV": {"highest_filled": -8.36, "lowest_empty": -6.07}}, {"molecules": 1, "per_nm2": 0.7, "energy_of_adding_eV": {"r²SCAN+rVV10": -1.38, "rev-vdW-DF2": -1.3, "optB88-vdW": -1.52, "HSE06-D3(BJ)": -1.3}, "bonds_to_the_face": {"Si–O": {"for_each_molecule": 1.0, "mean_Å": 1.72}}, "heights_Å": [3.0], "spacing_Å": 13.0, "hidden_share": 0.27, "widest_opening_Å": 7.5, "charge_e": 0.97, "protons_on_the_face": {"O–H": 5}, "dipole_e_Å": 0.78, "levels_from_the_vacuum_eV": {"highest_filled": -5.69, "lowest_empty": -5.4}}, {"molecules": 2, "per_nm2": 1.4, "bonds_to_the_face": {"Si–O": {"for_each_molecule": 1.0, "mean_Å": 1.71}}, "heights_Å": [3.0, 4.0], "spacing_Å": 6.3, "hidden_share": 0.55, "widest_opening_Å": 5.6, "charge_e": 0.95, "protons_on_the_face": {"O–H": 4}, "dipole_e_Å": 1.19, "levels_from_the_vacuum_eV": {"highest_filled": -5.34, "lowest_empty": -4.84}}, {"molecules": 3, "per_nm2": 2.0, "is": "the full layer", "bonds_to_the_face": {"Si–O": {"for_each_molecule": 1.0, "mean_Å": 1.69}}, "heights_Å": [3.0, 3.9, 4.0], "spacing_Å": 6.2, "hidden_share": 0.78, "widest_opening_Å": 3.0, "charge_e": 0.94, "protons_on_the_face": {"O–H": 3}, "dipole_e_Å": 1.36, "levels_from_the_vacuum_eV": {"highest_filled": -5.06, "lowest_empty": -4.67}}, {"molecules": 4, "per_nm2": 2.7, "is": "one more than the full layer", "bonds_to_the_face": {"Si–O": {"for_each_molecule": 1.0, "mean_Å": 1.69}}, "heights_Å": [2.9, 3.9, 4.4, 5.6], "spacing_Å": 4.8, "hidden_share": 0.87, "widest_opening_Å": 1.8, "charge_e": 0.93, "protons_on_the_face": {"O–H": 2}, "dipole_e_Å": 1.79, "levels_from_the_vacuum_eV": {"highest_filled": -4.87, "lowest_empty": -4.29}}]}, "full_layer": {"criterion": "By our own criterion the layer is full once further molecules would each gain over 0.7 eV less than the first, on average. That includes 0.2 eV, as its first molecule lies deeper than in the separate calculation on the clean face. The rest is the least limit that we use.", "molecules": 3, "per_nm2": 2.0, "count_by_each_method_among_the_listed_coverages": {"r²SCAN+rVV10": 3, "rev-vdW-DF2": 3, "optB88-vdW": 3, "HSE06-D3(BJ)": 3}}, "values": [{"quantity": "the energy of adding the first molecule", "eV": {"r²SCAN+rVV10": -1.38, "rev-vdW-DF2": -1.3, "optB88-vdW": -1.52, "HSE06-D3(BJ)": -1.3}, "agreement": "The slab's 4 methods with dispersion agree on the sign, and span 0.22 eV, or 16% of r²SCAN+rVV10's value."}, {"quantity": "the mean energy of adding a molecule, up to the full layer", "eV": {"r²SCAN+rVV10": -1.16, "rev-vdW-DF2": -1.1, "optB88-vdW": -1.3, "HSE06-D3(BJ)": -1.17}, "agreement": "The slab's 4 methods with dispersion agree on the sign, and span 0.20 eV, or 17% of r²SCAN+rVV10's value."}], "notes": ["HSE06-D3(BJ)'s values are less sure, since the program warned of the clean slab, the cell with 1 molecule, the cell with 2 molecules, the cell with 3 molecules, the cell with 4 molecules and the layer with a hole (dispersion reference change)."], "structure": {"about": "The full layer as r²SCAN+rVV10 relaxed it, in Å, without the hydrogens on carbon. The vacuum lies along +z.", "cell_in_the_plane": [[13.0, 0.0], [-6.5, 11.26]], "molecules": ["Si -0.06 8.20 18.32; C -1.15 8.05 19.81; C 0.82 9.82 18.18; C 0.70 5.54 18.50; N 1.04 6.91 18.17; C 2.30 7.03 17.47", "Si 11.31 0.87 19.12; C 9.66 1.51 19.69; C 12.61 2.18 19.03; C 13.15 -1.02 19.97; N 11.80 -0.48 20.04; C 10.86 -1.45 20.58", "Si 6.14 4.26 19.54; C 5.38 5.93 19.82; C 6.50 3.35 21.12; C 3.86 3.66 18.04; N 5.21 3.34 18.44; C 5.61 1.99 18.11"], "atoms_of_the_face_that_they_are_bonded_to": "O -1.15 8.18 17.01; O 7.66 4.49 18.86; O 11.04 0.41 17.51"}, "notes_on_the_results": {"doubts": ["No path was found to this form, so the layer may not form.", "D3's coefficients for Mo switch near these structures, by a step of about 0.17 eV for each such atom, so HSE06-D3(BJ)'s values are less sure."]}, "run_times": ["search for a layer's packing with the learned potential PET-MAD and D3(BJ), 4 runs (123 to 177 atoms): 474 to 839 s each on 32 vCPUs (AMD EPYC).", "r²SCAN+rVV10 relaxation, with the learned potential PET-MAD choosing the steps, 6 runs (105 to 173 atoms): 27 to 1,015 s each on 16 vCPUs (AMD EPYC, Intel Xeon).", "r²SCAN+rVV10 single point, with a search for lower electronic states, 7 runs (105 to 173 atoms): 183 to 934 s each on 16 vCPUs (AMD EPYC, Intel Xeon).", "anneals by molecular dynamics, and relaxations with a learned potential, and not DFT, 4 runs (122 to 173 atoms): 141 to 176 s each on one shared H100.", "r²SCAN+rVV10 start of a relaxation, with the learned potential PET-MAD choosing the steps, 20 runs (122 to 173 atoms): 94 to 377 s each on 16 vCPUs (AMD EPYC, Intel Xeon).", "r²SCAN+rVV10 relaxation of a molecule in the DFT code, with the learned potential PET-MAD choosing the steps, 2 runs (10 to 27 atoms): 41 to 52 s each on 8 vCPUs (AMD EPYC, Intel Xeon).", "r²SCAN+rVV10 single point of a molecule in the DFT code, with a search for lower electronic states, 2 runs (10 to 27 atoms): 43 to 58 s each on 8 vCPUs (AMD EPYC, Intel Xeon).", "search for a layer's weakest molecule with the learned potential PET-MAD and D3(BJ) (159 atoms): 79 s on 16 vCPUs (Intel Xeon).", "rev-vdW-DF2 single point, with a search for lower electronic states, 6 runs (105 to 173 atoms): 62 to 268 s each on 16 vCPUs (AMD EPYC, Intel Xeon).", "optB88-vdW single point, with a search for lower electronic states, 6 runs (105 to 173 atoms): 58 to 99 s each on 16 vCPUs (AMD EPYC).", "HSE06-D3(BJ) single point, with a search for lower electronic states (105 atoms): 25 s on one H200.", "HSE06-D3(BJ) single point, with a search for lower electronic states, 5 runs (122 to 173 atoms): 530 to 1,290 s each on 16 vCPUs (AMD EPYC, Intel Xeon).", "rev-vdW-DF2 single point of a molecule in the DFT code, with a search for lower electronic states, 2 runs (10 to 27 atoms): 22 to 36 s each on 8 vCPUs (AMD EPYC, Intel Xeon).", "optB88-vdW single point of a molecule in the DFT code, with a search for lower electronic states, 2 runs (10 to 27 atoms): 24 to 37 s each on 8 vCPUs (AMD EPYC, Intel Xeon).", "HSE06-D3(BJ) single point of a molecule in the DFT code, with a search for lower electronic states (27 atoms): 10 s on one H200.", "HSE06-D3(BJ) single point of a molecule in the DFT code, with a search for lower electronic states (10 atoms): 26 s on 8 vCPUs (Intel Xeon)."]}